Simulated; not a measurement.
{"material": "amorphous Sm₀.₉Zr₀.₁O₁.₅₅ on 4H-SiC", "family": "amorphous insulators on GaN and silicon carbide", "design": {"channel": "4H-SiC", "host": "Sm", "guest": "Zr", "share": 0.1, "nitrogen": 0}, "what": "band alignment of amorphous Sm₀.₉Zr₀.₁O₁.₅₅ on 4H-SiC(0001)", "method": "The line-up is the mean of the stacks that pass their tests, in r²SCAN, and the insulator's edges are the median of 4 vibrating cells in dielectric-dependent PBE0. All were quenched with the learned potential PET-MAD. The channel's edges are HSE06's, with spin–orbit coupling. The code is our DFT code, but for the channel's lattice and spin–orbit shift and the permittivity, which are VASP's. The interfaces are abrupt, with no interlayer. A stack has a gap if r²SCAN gives it over 0.3 eV at its one k-point. The others are averaged in, and the barriers are unsound if they are the majority. VASP is version 6.6.1, in our patched build r9 for the channel, and its unpatched build for the permittivity. Stacks and cells of the glass are tested by their structures, with limits of our own, and those that fail are left out of the means. A stack fails if no chain of bonds leads through its insulator, if it holds a molecule of N₂, or if it partly crystallised. A cell of the glass fails for either of the last two reasons, and also counts as partly crystallised if neighbouring cations' bond-order vectors q₆ overlap by over 0.5 on average. One with a bond between two anions is also run in r²SCAN on 2×2×2 k-points, and fails unless it has a gap of at least 0.5 eV there. Any that fail several tests are counted under only one. The method's own check against measurements was made without these tests. Here fewer than three stacks passed, which is too few for a mean. The optical permittivity is from r²SCAN in VASP.", "check_against_measurements": {"summary": "Barriers for holes were compared with 18 photoemission values from three groups, mostly of simple oxides on GaN. A change of insulator within one group's values was 0.63 eV off, against 1.03 eV for predicting no change, but among the metal oxides alone it was hardly better than predicting no change. Barriers for electrons failed the same check (1.6 eV off, no better than no change), and oxynitrides, the interface's own dipole and the other properties are unchecked.", "properties": {"barrier for holes": {"bar": "missed, with an error in a change of 0.63 eV, where 0.5 was allowed and predicting no change gives 1.03", "least_change_taken_as_resolved": "0.65 eV"}}, "failed": {"barrier for electrons": "an error in a change of 1.63 eV, against a bar of 0.50 and 1.60 for predicting no change"}}, "known_limit": "Against 12 measured cases on GaN and SiC, ten of this method's conduction edges were within about 0.8 eV, as often high as low. MgO's was about 3 eV too low, and that of an oxide of Al and Ti 1.5 eV too high. So a change in the barrier for electrons between insulators was no better than predicting none. Where our DFT code holds a lanthanide's 4f shell in the core, it uses pslibrary's PAW files with an added f projector. That projector was set by agreement with VASP, so a repeat in VASP isn't wholly independent.", "caveats": ["The learned potential treated Sm as Y. DFT has Sm with its 4f shell in the core, so the edges leave out any 4f levels.", "By our own rule, a cell is partly crystallised if its cations' strongest Bragg peak is over half a perfect crystal's. Glassy ones have 0.15 to 0.4 of it, and some lie between.", "The hybrid's gaps of these glasses can miss those of real films by about 2 eV either way. Silica's is 9.9 eV against a measured 8.9 (Afanas'ev and Stesmans, 2000), and MgO's barriers on GaN are 2.3 eV for holes and 0.1 for electrons, against a measured 1.2 and 2.8 (Supardan and colleagues, 2019)."], "percent_of_stacks_with_a_gap": null, "channel_gap_ev": 3.137, "values": {"electron_barrier_ev": null, "hole_barrier_ev": null, "insulator_gap_ev": 5.232, "density_g_cm3": 6.742, "optical_permittivity": 3.958}, "standard_errors_of_sampling": {"electron_barrier_ev": null, "hole_barrier_ev": null, "insulator_gap_ev": 0.104, "density_g_cm3": 0.054, "optical_permittivity": 0.051}, "tests_of_the_structures": {"stacks": {"calculated": 10, "passed": 2, "partly_crystallised": 8}, "cells_of_the_glass": {"calculated": 6, "passed": 4, "partly_crystallised": 2}}, "definitions": "The barrier for holes is the channel's valence edge less the insulator's, and that for electrons is the insulator's conduction edge less the channel's. By our own rule, the glass's valence edge passes over one filled level for every 20 anions, which in oxides usually puts it 0.2 to 0.7 eV under the highest, and with nitrogen can put it further. Its conduction edge passes over up to as many empty levels that are spread over fewer than ten atoms.", "notes_on_the_results": {"why_null": "Values of percent_of_stacks_with_a_gap, electron_barrier_ev and hole_barrier_ev that aren't known to be sound are left out."}, "run_times": ["r²SCAN and HSE06 on the channel's crystal in our DFT code (8 atoms): 8 s on 16 vCPUs (Intel Xeon).", "melt, quench and vibrations of the glass with PET-MAD, 6 runs (97 atoms): 1,424 to 1,512 s each on 4 vCPUs (AMD EPYC).", "r²SCAN relaxation of the glass in our DFT code, 6 runs (97 atoms): 124 to 376 s each on 16 vCPUs (AMD EPYC, Intel Xeon).", "levels of the glass in our DFT code, once with HSE06 and twice with dielectric-dependent PBE0, 6 runs (97 atoms): 243 to 1,049 s each on 16 vCPUs (AMD EPYC, Intel Xeon).", "melt and quench of the insulator on the channel with PET-MAD, 10 runs (269 atoms): 1,135 to 3,112 s each on 16 vCPUs (AMD EPYC).", "r²SCAN relaxation of the stack in our DFT code, 10 runs (365 atoms): 235 to 446 s each on 16 vCPUs (AMD EPYC)."]}